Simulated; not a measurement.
{"formula": "LaAg2SnSe4", "space_group": "P2/m", "property": "Mössbauer parameters", "of": {"nucleus": "119Sn"}, "method": {"name": "r²SCAN+rVV10", "program": "dft", "known_error": "In our tests its isomer shifts missed 27 measured ones by 0.12 mm/s on average, and its splittings were typically a quarter off, and too large for tin(II)."}, "notes": ["The parameters are for atoms at rest. Velocities are for the γ ray of 23.87 keV. The splitting has the sign of eQVzz, for the excited level's tabulated quadrupole moment Q of −132 mb (Stone, IAEA, INDC(NDS)-0833, 2021).", "The isomer shift is against CaSnO₃ or SnO₂, from the density at the nucleus by a straight line that is fitted to the measured shifts of 27 sites. How well it ranks similar crystals hasn't been tested.", "Spin–orbit coupling is left out, which can move the gradients at and beside Sn. In our tests it moved some heavy elements' by next to nothing, and Bi's in Bi₂Se₃ by over half."], "values": {"sites": {"Sn": {"isomer_shift_mm_per_s": 2.86, "quadrupole_splitting_mm_per_s": 0.2, "Vzz_1e21_V_per_m2": -2.21, "asymmetry": 0.77, "Vzz_axis": "towards a neighbouring Se"}}}, "structure": {"cell": {"a": 6.816, "b": 4.203, "c": 7.297, "beta": 111.37}, "sites": [["Ag", "1a", 0, 0, 0], ["Ag", "1f", 0, 0.5, 0.5], ["La", "1e", 0.5, 0.5, 0], ["Sn", "1g", 0.5, 0, 0.5], ["Se", "2m", 0.2418, 0, 0.7337], ["Se", "2n", 0.2381, 0.5, 0.2537]], "relaxed_in": "r²SCAN+rVV10", "starting_structure": "a calculated one from the Alexandria database"}, "ground_state": {"method": "r²SCAN+rVV10", "program": "dft", "energy_above_hull_meV_per_atom": 87, "magnetic_order": "none"}, "notes_on_the_results": {"notes": ["By Löwdin's projections, Sn's valence shell holds 1.66 s and 1.85 p electrons, of which the p orbital along the axis of Vzz holds 0.63 electrons, and the two across it 0.61 each on average. These counts move charge from anions to cations, so they compare only between sites with like neighbours, and to about 0.03 electron. In our tests an imbalance of under 0.2 electron followed the gradient poorly. In a few test crystals an s electron was worth about +3.6 mm/s of shift, and a p electron −0.4."]}, "run_times": {"this_property": ["r²SCAN+rVV10 single point with electric field gradients, 2 runs (8 atoms): 23 s (960 k-points) and 49 s (2,040 k-points) on 16 vCPUs.", "r²SCAN+rVV10 single point (8 atoms, 480 k-points): 17 s on 16 vCPUs (AMD EPYC).", "Together these used 24 vCPU-minutes."]}}